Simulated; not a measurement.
{"formula": "BaAu2Al3", "space_group": "C2/m", "property": "orbital make-up of the electronic states", "method": {"name": "r²SCAN, with Löwdin's projections of the states", "program": "our DFT code", "known_error": "In our tests on 61 crystals, our DFT code and VASP agreed within 0.05 eV on a centre and 1 point on a share nine times in ten, but another choice of orbitals often changes a share by 10 to 60% of itself, and typically moves a centre by 0.1 eV, or by 0.3 for an early metal's d and 0.7 for a metal's p."}, "notes": ["Our DFT code projects the states on free atoms' orbitals, made orthogonal by Löwdin's method, and our own script averages over energy, so counts and shares are approximate.", "A shell's centre is the mean energy of the middle 80% of its filled states, over all its element's atoms, and its marks are the means around their 10% and 90% points. Its count includes its share of the bonds, so a formally empty shell has one too.", "Energies are from the Fermi level, and states are counted down to −12 eV, or −17 for Ba 5p and Al 3p. A shell may have gaps between its marks, so its centre is a mean and needn't be a level. Weight in a distant band can pull a mark far out, and the centre too.", "Densities of states are of both spins, and are converged to about 5%, except beside narrow peaks and in dips. Those at the Fermi level are averaged over about 0.1 eV, so beside a steep edge they take in its tail.", "The rest of the states lies in shells that aren't named, such as most elements' outer s, or in no orbital, as between the atoms. Most metals' empty p shells aren't projected on, so their neighbours' counts and shares take in part of that weight.", "The empty d shell of Ba is projected on for the shares, and not for the counts.", "The d shell of Ba is wide enough to take in part of the neighbours' states, so its weight at the Fermi level can be too high.", "These states are calculated without spin–orbit coupling, which would split Au 5d and Ba 5p."], "structure": {"cell": {"a": 17.876, "b": 4.289, "c": 10.769, "beta": 101.79}, "sites": [["Ba", "2a", 0, 0, 0], ["Ba", "4i", 0.1448, 0, 0.7145], ["Au", "4i", 0.2035, 0, 0.1413], ["Au", "4i", 0.3507, 0, 0.5378], ["Au", "4i", 0.5019, 0, 0.2497], ["Al", "2d", 0, 0.5, 0.5], ["Al", "4i", 0.0554, 0, 0.3758], ["Al", "4i", 0.2168, 0, 0.3953], ["Al", "4i", 0.3054, 0, 0.0017], ["Al", "4i", 0.3596, 0, 0.7835]], "relaxed_in": "r²SCAN", "starting_structure": "a calculated one from the Alexandria database"}, "values": {"filled_shells": {"Ba 5p": {"electrons_per_atom": 6.0, "centre_eV": -13.53, "lower_mark_eV": -13.7, "upper_mark_eV": -12.8}, "Au 5d": {"electrons_per_atom": 9.6, "centre_eV": -5.47, "lower_mark_eV": -6.7, "upper_mark_eV": -4.2}, "Al 3p": {"electrons_per_atom": 2.4, "centre_eV": -3.35, "lower_mark_eV": -7.9, "upper_mark_eV": -0.5}}, "states_at_the_fermi_level_per_eV_per_atom": 0.39, "mean_states_per_eV_per_atom_in_ranges_from_the_fermi_level": {"−1.5 to 0 eV": 0.45, "−0.3 to 0 eV": 0.4, "0 to 0.3 eV": 0.37, "0 to 1.5 eV": 0.31}, "shares_at_the_fermi_level_percent": {"Al 3p": 51, "Ba 5d": 21, "Au 5d": 7, "the rest": 21}, "states_at_the_fermi_level_per_eV_per_atom_of_its_element": {"Ba 5d": 0.49, "Au 5d": 0.082, "Al 3p": 0.4}}, "ground_state": {"method": "r²SCAN", "program": "our DFT code", "energy_above_hull_meV_per_atom": 43, "magnetic_order": "none"}, "notes_on_the_results": {"notes": ["Within 1.5 eV of the Fermi level the density of states, per eV and atom and averaged over about 0.1 eV, is highest (0.51) at −0.90 eV. It stays above half of that from −2.58 to +1.28 eV, which reaches beyond those 1.5 eV. Within 1.5 eV of the Fermi level it is lowest (0.20) at +1.45 eV."]}, "run_times": {"this_property": ["Our DFT code, r²SCAN single point with density of states, 2 runs (18 atoms, 324 k-points, 1,792-point k-mesh for the density of states): 3.5 to 5.2 min each on 16 vCPUs (Intel Xeon).", "Of these, the runs added for the analysis of the shells (methods run: r²SCAN) used 83 vCPU-minutes.", "Of these, the runs added for the analysis of the Fermi level (methods run: r²SCAN) used 56 vCPU-minutes.", "A calculation may also rest on runs that weren't added for it."]}}